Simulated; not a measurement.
{"formula": "Sc2AgC", "space_group": "R-3m", "property": "optical response and colour of a metal", "method": {"name": "r²SCAN", "program": "dft", "known_error": "In our tests on 21 metals, its reflectance near 633 nm missed the measured one by 4 percentage points in the median, but by 19 to 28 in copper, TiN and AuAl₂, and in an earlier test by 38 in VN."}, "notes": ["The spectrum is that of independent particles, without local fields or spin–orbit coupling. The free electrons' damping isn't calculated, but taken as 0.1 eV. The transitions between bands are smeared by 0.1 eV, and their lifetimes, which would smooth peaks and dips, are left out.", "A reflectance is a flat surface's at normal incidence, and the colour is that of its mirror reflection in daylight. They and ε are means over polarisations. The film is free-standing and has that mean ε, and the sunlight is AM1.5G. The sphere is far smaller than the wavelength, and a value for a range is a mean over photon energy.", "r²SCAN puts the filled d bands of Ag too high, so any transitions from them begin too low, in a true metal by some tenths of an eV. These are the figures of the magnetic order that is given, and can change much with that order. The plasma energy and colour can be far off if the moments are false.", "The lowest plasmon is taken as the first energy at which ε₁ rises through zero with an ε₂ under 2, or under 5 if that zero is sharp. The strongest peak of energy loss can lie far higher.", "The remaining notes are on the crystal's structure and ground state.", "r²SCAN can give a metal moments that are too large, or that the real one lacks, and can choose the wrong order."], "values": {"unscreened_plasma_energy_of_free_electrons_eV": 3.44, "least_unscreened_plasma_energy_over_polarisations_eV": 2.42, "polarisation_of_plasmon_and_onset": "across c", "lowest_plasmon_eV": 7.32, "interband_onset_eV": null, "reflectance_percent": {"450 nm": 40, "550 nm": 47, "633 nm": 48, "650 nm": 48}, "permittivity_at_633_nm": {"ε1": 3.5, "ε2": 13}, "interband_ε2": {"0.5 eV": 32, "0.75 eV": 20, "1 eV": 17, "1.25 eV": 13, "1.5 eV": 11, "2 eV": 13, "3 eV": 8.5, "5 eV": 6.0}, "colour_CIELAB": {"L*": 73, "a*": -1, "b*": 7, "C*": 7}, "sunlight_absorbed_by_an_opaque_piece_percent": 52, "daylight_through_a_10_nm_film_percent": 34, "width_of_hyperbolic_range_eV": 0.0, "absorption_of_a_small_sphere_in_water_um2_per_um3": {"400 to 700 nm": 21, "700 to 1350 nm": 8.0}, "mean_interband_ε2_from_800_to_2500_nm": 17}, "structure": {"cell": {"a": 3.331, "c": 21.5}, "sites": [["Sc", "6c", 0, 0, 0.2237], ["Ag", "3a", 0, 0, 0], ["C", "3b", 0, 0, 0.5]], "relaxed_in": "r²SCAN", "starting_structure": "a calculated one from the Alexandria database"}, "ground_state": {"method": "r²SCAN", "program": "dft", "energy_above_hull_meV_per_atom": 54, "magnetic_order": "ferromagnetic", "kind_of_order_is_decided_in_this_method": false}, "notes_on_the_results": {"notes": ["The free electrons' plasma energy is 3.44 eV (3.9 across c and 2.4 along c). The plasmon is given for light polarised across c, where the crystal conducts best. That polarisation's ε₁ first rises through zero at 1.50 eV, but with an ε₂ of 13 that is too damped to count as a plasmon. The lowest zero that is sharp, or has little loss, is the plasmon at 7.32 eV. By axis, the lowest plasmons are: 7.32 eV (a zero at 1.50 eV is too damped) across c and none under 8 eV (a zero at 1.00 eV is too damped) along c.", "Up to 8 eV, the mean ε₂ of the transitions between bands has local peaks of 13 at 2.1 eV, 8.0 at 5.7 eV and 4.9 at 7.7 eV. For light polarised across c, the ε₂ of the transitions between bands is already over 1 at 0.3 eV, the lowest energy that is looked at, so no onset is given. A clear window, in which it stays under 1 just above the plasmon, is looked for only where the plasmon lies under 5 eV.", "At 633 nm, by axis, ε is −2.0 + 13i across c and 14 + 14i along c. Depending on the polarisation, it reflects 50% across c and 44% along c, a contrast of 6 points.", "The absorption of a small sphere of it in water has no strong, clear peak between 0.5 and 5 eV, but rises to 56 μm² per μm³ by 5 eV. The sphere's plasmon needs ε₁ near −3.5 and a small ε₂.", "From 1.78 eV to 2.68 eV, ε₁ is negative for one polarisation and positive for another, and that is the widest of several such stretches. But to count as hyperbolic it has to be larger in size than ε₂ in both, and no such range is 0.05 eV wide. Within that stretch it comes nearest at 2.00 eV, where ε is −2.0 + 12i across c and 14 + 16i along c."]}, "run_times": {"this_property": ["r²SCAN single point with independent-particle optics (4 atoms, 3,200 k-points, 56 bands, k·p interpolation between the k-points, spin-polarised): 30 s on 16 vCPUs (Intel Xeon)."]}}